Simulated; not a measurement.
{"formula": "SrNi2S3", "space_group": "P4_12_12", "property": "band gap", "method": {"name": "HSE06, without phonons or spin–orbit coupling, but for the values that name the coupling", "program": "dft", "known_error": "In our tests on eight compounds of Cr, Fe, Co or Ni without moments, HSE06's gap was always wider than the measured one, by 0.5 to 2.3 eV, about as much as it lay above plain r²SCAN's."}, "notes": ["HSE06's band edges were sought on its k-mesh, at points where the ground state's bands lie at or near their edges, and where its own levels pointed to a narrower gap. So a place that symmetry doesn't fix is usually taken from those bands, and is only rough.", "Coordinates of k are in the reciprocal axes of the conventional cell."], "values": {"band_gap_eV": 2.14, "gap_type": "indirect", "valence_top_at": "Γ", "conduction_bottom_at": "near k = (0.33, 0.28, 0)", "least_direct_gap_eV": 2.38, "least_direct_gap_at": "near k = (0.4, 0, 0)", "band_gap_with_spin_orbit_eV": 2.14}, "structure": {"cell": {"a": 6.4, "c": 11.767}, "sites": [["Sr", "4a", 0.2028, 0.2028, 0], ["Ni", "8b", 0.0021, 0.2502, 0.3754], ["S", "4a", 0.7475, 0.7475, 0], ["S", "8b", 0.1927, 0.2516, 0.7476]], "relaxed_in": "r²SCAN", "starting_structure": "a guess, made by putting other elements into a known structure and scaling its cell"}, "ground_state": {"method": "r²SCAN", "program": "dft", "energy_above_hull_meV_per_atom": 83, "band_gap_eV": 0.64, "magnetic_order": "none"}, "notes_on_the_results": {"notes": ["Spin–orbit coupling doesn't change the gap in r²SCAN on this structure, and so is taken not to change HSE06's."]}, "run_times": {"this_property": ["HSE06 single point with band energies (24 atoms, 75 k-points, bands at 7 k-points): 61 s on 32 vCPUs (AMD EPYC).", "r²SCAN+SOC single point with band energies (24 atoms, 36 k-points, with a search for the band edges over many further k-points): 2.3 min on 16 vCPUs (AMD EPYC).", "Together these used 69 vCPU-minutes.", "Of these, the runs added for a study of the band edges with spin–orbit coupling (methods run: r²SCAN+SOC) used 36 vCPU-minutes.", "A calculation may also rest on runs that weren't added for it."]}}